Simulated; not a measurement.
{"formula": "SrPtZnSi2", "space_group": "I-4m2", "property": "electric field gradients and quadrupole couplings", "method": {"name": "r²SCAN", "program": "dft", "known_error": "These runs use's own PAW data, which differ from the ground state's."}, "notes": ["The gradients are for atoms at rest. Vzz is the tensor's principal value of largest size. A coupling is the size of eQVzz/h, for the isotope's tabulated quadrupole moment Q (Stone, IAEA, INDC(NDS)-0833, 2021).", "Spin–orbit coupling is left out, which can move the gradients at and beside Pt. In our tests it moved some heavy elements' by next to nothing, and Bi's in Bi₂Se₃ by over half.", "We haven't compared a gradient at Pt with measurement, so the known error doesn't cover it."], "caution": "Some of these results are doubtful; see the notes after them.", "structure": {"cell": {"a": 4.221, "c": 10.284}, "sites": [["Sr", "2a", 0, 0, 0], ["Pt", "2c", 0, 0.5, 0.25], ["Zn", "2d", 0, 0.5, 0.75], ["Si", "4e", 0, 0, 0.3808]], "relaxed_in": "r²SCAN", "starting_structure": "a calculated one from the Alexandria database"}, "values": {"sites": {"Sr": {"Vzz_1e21_V_per_m2": -0.18, "asymmetry": 0.0, "isotope": "87Sr", "quadrupole_coupling_size_MHz": 1.36, "highest_NQR_line_MHz": 0.226}, "Pt": {"Vzz_1e21_V_per_m2": -5.93, "asymmetry": 0.0, "Vzz_axis": "along c"}, "Zn": {"Vzz_1e21_V_per_m2": -1.74, "asymmetry": 0.0, "isotope": "67Zn", "quadrupole_coupling_size_MHz": 5.14, "highest_NQR_line_MHz": 1.54}, "Si": {"Vzz_1e21_V_per_m2": 1.17, "asymmetry": 0.17}}}, "ground_state": {"method": "r²SCAN", "program": "dft", "energy_above_hull_meV_per_atom": 35, "magnetic_order": "none"}, "notes_on_the_results": {"notes": ["By Löwdin's projections in the DFT code, Pt's d orbitals hold 9.07 electrons, and dxy + dx²−y² − (dxz + dyz)/2 − dz² is +0.07, with z along the axis of Vzz. These counts move charge from anions to cations, so they compare only between sites with like neighbours, and to about 0.03 electron. A positive imbalance makes Vzz more positive, but uneven p orbitals, which aren't counted, often outweigh it.", "The gradient at Pt is what is left of large parts that cancel.", "At Sr, Zn and Si, a coarser mesh of k-points may change the gradient by up to a quarter, or by 0.04 × 10²¹ V/m² where it is small."]}, "run_times": {"this_property": ["r²SCAN single point with electric field gradients (5 atoms, 4,608 k-points): 76 s on 4 vCPUs (Intel Xeon).", "r²SCAN single point with electric field gradients on a coarser k-mesh as a check (5 atoms, 2,025 k-points): 26 s on 4 vCPUs (Intel Xeon).", "r²SCAN single point (5 atoms, 972 k-points): 18 s on 4 vCPUs (AMD EPYC).", "Together these used 8.0 vCPU-minutes."]}}